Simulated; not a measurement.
{"material": "amorphous Si₇₂La₂₈ oxide", "family": "silicate glasses and oxynitrides", "design": {"base": "Si", "second": "La", "second_percent": 28, "third": null, "third_percent": 0, "fourth": null, "fourth_percent": 0, "nitrogen": 0}, "nominal_atomic_percent": {"La": 9.79, "O": 65.03, "Si": 25.17}, "method": "One cell of this glass, which learned potentials quenched from the melt and DFT then relaxed. One cell's values scatter about the glass's. Springs kept the hot anions from pairing. So fast a quench leaves more disorder than a real glass has, and the composition may really crystallise or unmix. VASP then calculated the cells in r²SCAN+rVV10 at one k-point, without spin. A cell counts as relaxed if no force is over 0.15 eV/Å. A learned potential proposes how the ions follow a strain or a field, and directions in which it slides are pinned. That can leave one cell's modulus a fifth too high. The moduli are Voigt's averages, an upper bound. Neighbours are counted within 1.32 times the cation's usual distance to its three nearest anions, and their means are over the cations. The mean bond length averages each kind of bond's median. The formation energy is from the elements' crystals and molecules, whose runs had their own cutoff and k-meshes, with no correction. The electrons' responses are plain r²SCAN's. The spectrum is of independent electrons on a finer mesh, with the empty bands raised by HSE06's shift. Tauc's line is fitted where α is 30,000 to 200,000 per cm, and no gap is given where it ends well below the cells' lowest transitions. The index is at 633 nm, from ε∞ in a finite field, with that spectrum's dispersion.", "check_against_measurements": {"summary": "Against measurements on dense films and bulk glasses of oxides and oxynitrides, this method's mean error, and its root-mean-square error in a change, were: density 1% low and 5% (45 cases); Young's modulus 18% low and 21% (29 cases); index 1% high and 3% (34 cases); dielectric constant κ 3% low and 37% (76 cases); Tauc gap 13% low and 23% (31 cases, and 1 with no value). Over amorphous materials of all sorts, they were 1% high and 2% for 50 bond lengths, and 1% high and 13% for 53 coordination numbers. No formation energy or thermal conductivity was compared.", "properties": {"density": {"bar": "met", "least_change_taken_as_resolved": "12%"}, "Young's modulus": {"bar": "missed, with an error in a change of 21% (23% among films), against a bar of 11% and 64% for predicting no change", "least_change_taken_as_resolved": "26%"}, "refractive index": {"bar": "missed, with an error in a change of 4.1% among films, against a bar of 3.5% and 19% for predicting no change", "least_change_taken_as_resolved": "7%"}, "dielectric constant κ": {"bar": "missed, with an error in a change of 37% (45% among films), against a bar of 15% and 90% for predicting no change", "least_change_taken_as_resolved": "57%"}, "Tauc gap": {"bar": "missed, with an error in a change of 23%, against a bar of 9% and 39% for predicting no change", "least_change_taken_as_resolved": "26%"}, "mean bond length": {"bar": "missed, with an error in a change of 2.7% among films, against a bar of 2% and 22% for predicting no change", "least_change_taken_as_resolved": "4%"}, "mean coordination number": {"bar": "missed, with an error in a change of 13% (15% among films), against a bar of 10% and 69% for predicting no change", "least_change_taken_as_resolved": "17%"}}}, "atoms_in_the_cell": {"La": 10, "O": 67, "Si": 26}, "density_g_per_cm3": 3.631, "youngs_modulus_gpa": 70.624, "mean_coordination": 4.778, "mean_bond_length_angstrom": 1.966, "formation_energy_ev_per_atom": -3.209, "static_dielectric_constant": 8.807, "refractive_index": 1.668, "tauc_gap_ev": 6.378, "bulk_modulus_gpa": 42.98, "shear_modulus_gpa": 28.799, "electronic_dielectric_constant": 2.743, "hse06_gap_between_levels_at_gamma_ev": 5.801, "failures": [], "structure_from_the_learned_potential": {"cubic_cell_side_angstrom": 11.374, "positions_angstrom": {"La": [[6.427, 10.646, 7.633], [6.196, 7.269, 0.062], [4.216, 4.466, 2.917], [9.41, 0.516, 5.157], [4.133, 4.235, 7.916], [9.8, 1.015, 9.763], [8.356, 5.308, 8.288], [5.602, 1.908, 4.734], [1.868, 2.923, 10.83], [2.767, 9.489, 8.596]], "O": [[4.323, 11.284, 9.044], [5.074, 4.227, 5.609], [0.55, 5.871, 7.615], [8.094, 9.898, 2.522], [7.487, 5.517, 6.179], [2.125, 7.371, 9.046], [3.235, 11.026, 3.985], [8.111, 0.5, 0.886], [10.38, 7.034, 3.59], [8.601, 7.391, 1.842], [7.876, 7.962, 4.391], [10.967, 3.497, 7.02], [8.069, 2.968, 1.509], [1.467, 6.143, 3.273], [10.013, 1.218, 2.531], [1.071, 0.265, 2.599], [10.813, 10.144, 4.932], [6.391, 5.156, 1.308], [4.008, 6.801, 2.395], [9.885, 7.865, 8.986], [0.059, 1.53, 0.319], [1.755, 7.092, 0.833], [8.737, 5.034, 2.781], [2.505, 9.298, 2.161], [0.034, 9.421, 7.45], [8.752, 6.199, 10.577], [3.847, 2.206, 6.726], [8.64, 2.791, 8.783], [2.016, 4.484, 1.273], [5.621, 6.354, 4.28], [11.034, 10.148, 9.815], [8.016, 10.194, 5.799], [5.268, 1.114, 11.285], [10.329, 0.972, 7.328], [0.767, 7.827, 5.328], [9.669, 8.11, 6.247], [5.029, 8.737, 8.274], [10.783, 10.502, 1.002], [6.434, 6.593, 9.052], [6.505, 3.832, 3.527], [7.729, 1.265, 3.58], [11.35, 5.972, 10.088], [6.197, 8.133, 2.467], [1.636, 9.409, 11.179], [5.828, 11.043, 1.935], [5.221, 10.961, 5.648], [6.44, 3.839, 8.148], [5.099, 6.431, 6.824], [4.047, 8.334, 11.369], [10.603, 8.119, 0.076], [0.586, 2.007, 8.985], [8.891, 10.352, 8.506], [2.093, 4.104, 6.374], [3.288, 0.303, 1.368], [1.276, 1.668, 6.244], [3.913, 2.538, 9.653], [11.372, 5.261, 5.175], [7.142, 8.151, 7.006], [7.081, 9.467, 0.068], [10.941, 5.72, 1.471], [2.947, 9.767, 6.365], [4.87, 2.157, 2.323], [4.448, 8.718, 4.403], [7.295, 1.615, 6.677], [6.393, 1.376, 9.054], [3.033, 2.735, 4.281], [2.165, 4.717, 9.377]], "Si": [[2.661, 8.435, 0.758], [3.934, 10.089, 5.158], [0.576, 4.69, 6.545], [2.508, 10.873, 2.558], [1.274, 6.044, 9.086], [5.866, 7.466, 7.821], [7.769, 8.363, 2.852], [9.672, 6.252, 2.359], [11.214, 0.585, 1.61], [4.828, 0.85, 1.426], [7.375, 4.28, 2.253], [0.356, 6.605, 4.355], [7.225, 10.517, 1.247], [10.186, 9.409, 8.571], [1.217, 5.831, 1.667], [0.024, 9.499, 11.283], [7.214, 2.433, 8.079], [2.588, 2.569, 5.795], [11.079, 8.928, 5.903], [8.409, 1.536, 2.155], [10.111, 6.995, 10.383], [4.956, 7.568, 3.411], [0.177, 1.996, 7.413], [8.188, 8.601, 5.828], [4.869, 1.235, 9.74], [5.98, 5.556, 5.652]]}}, "structure_relaxed_by_dft": {"cubic_cell_side_angstrom": 11.343, "positions_angstrom": {"La": [[6.413, 10.598, 7.624], [6.213, 7.246, 0.046], [4.175, 4.462, 2.918], [9.382, 0.531, 5.136], [4.121, 4.224, 7.884], [9.741, 0.994, 9.753], [8.351, 5.286, 8.262], [5.568, 1.882, 4.723], [1.865, 2.903, 10.803], [2.756, 9.473, 8.583]], "O": [[4.313, 11.252, 9.041], [5.039, 4.207, 5.579], [0.521, 5.863, 7.604], [8.092, 9.871, 2.513], [7.466, 5.507, 6.153], [2.082, 7.369, 9.057], [3.267, 11.022, 3.966], [8.114, 0.507, 0.87], [10.367, 7.047, 3.565], [8.564, 7.363, 1.828], [7.851, 7.931, 4.38], [10.907, 3.49, 7.01], [8.05, 2.978, 1.498], [1.47, 6.103, 3.27], [9.997, 1.242, 2.533], [1.094, 0.293, 2.594], [10.799, 10.132, 4.914], [6.374, 5.157, 1.305], [3.966, 6.793, 2.385], [9.872, 7.834, 8.957], [0.057, 1.524, 0.312], [1.729, 7.077, 0.831], [8.711, 5.026, 2.805], [2.508, 9.271, 2.172], [0.048, 9.408, 7.439], [8.701, 6.191, 10.547], [3.813, 2.186, 6.705], [8.627, 2.79, 8.758], [2.015, 4.463, 1.263], [5.608, 6.333, 4.242], [11.009, 10.12, 9.801], [8.003, 10.164, 5.787], [5.318, 1.115, 11.255], [10.277, 0.953, 7.32], [0.789, 7.806, 5.319], [9.664, 8.088, 6.229], [5.009, 8.708, 8.244], [10.756, 10.469, 1.03], [6.385, 6.542, 9.021], [6.482, 3.826, 3.531], [7.694, 1.259, 3.555], [11.296, 5.925, 10.075], [6.169, 8.131, 2.451], [1.638, 9.39, 11.166], [5.831, 11.012, 1.936], [5.216, 10.923, 5.65], [6.424, 3.821, 8.095], [5.072, 6.415, 6.777], [4.049, 8.303, 11.339], [10.565, 8.092, 0.089], [0.587, 1.993, 8.962], [8.857, 10.316, 8.513], [2.067, 4.097, 6.358], [3.299, 0.288, 1.332], [1.239, 1.667, 6.21], [3.934, 2.544, 9.635], [11.312, 5.251, 5.159], [7.14, 8.112, 7.0], [7.092, 9.445, 0.051], [10.906, 5.689, 1.47], [2.915, 9.752, 6.346], [4.852, 2.156, 2.314], [4.434, 8.69, 4.406], [7.296, 1.611, 6.63], [6.401, 1.357, 9.011], [2.997, 2.739, 4.253], [2.161, 4.707, 9.348]], "Si": [[2.666, 8.404, 0.769], [3.922, 10.063, 5.151], [0.549, 4.683, 6.532], [2.522, 10.852, 2.545], [1.251, 6.029, 9.074], [5.846, 7.432, 7.79], [7.743, 8.34, 2.844], [9.644, 6.238, 2.359], [11.192, 0.589, 1.616], [4.836, 0.849, 1.414], [7.35, 4.281, 2.259], [0.359, 6.593, 4.343], [7.226, 10.492, 1.237], [10.166, 9.382, 8.553], [1.211, 5.809, 1.664], [0.026, 9.472, 11.27], [7.21, 2.421, 8.035], [2.556, 2.563, 5.769], [11.074, 8.917, 5.887], [8.394, 1.545, 2.142], [10.073, 6.972, 10.364], [4.931, 7.556, 3.391], [0.152, 1.986, 7.396], [8.178, 8.569, 5.814], [4.885, 1.234, 9.72], [5.961, 5.531, 5.611]]}}, "run_times": ["melt and quench on the learned potential PET-MAD-S 1.6 (with VASP's single points, to correct its pressure), 6 runs (100 to 103 atoms): 3,291 to 8,904 s each on 4 vCPUs (AMD EPYC, Intel Xeon).", "r²SCAN+rVV10 relaxation in VASP, 6 runs (100 to 103 atoms): 484 to 1,153 s each on 16 vCPUs (AMD EPYC, Intel Xeon).", "r²SCAN response to a field in VASP, 4 runs (100 to 103 atoms): 1,217 to 2,822 s each on 16 vCPUs (AMD EPYC, Intel Xeon).", "r²SCAN+rVV10 force constants in VASP, 4 runs (100 to 103 atoms): 872 to 1,051 s each on 16 vCPUs (AMD EPYC).", "r²SCAN+rVV10 elastic constants in VASP, 6 runs (100 to 103 atoms): 887 to 1,798 s each on 16 vCPUs (AMD EPYC, Intel Xeon).", "HSE06 levels in VASP, 4 runs (100 to 103 atoms): 203 to 337 s each on 16 vCPUs (AMD EPYC, Intel Xeon).", "r²SCAN optical spectrum in VASP, 4 runs (100 to 103 atoms): 664 to 954 s each on 16 vCPUs (AMD EPYC, Intel Xeon).", "r²SCAN response to a field in VASP (again, by damped steps, as the Born charges had missed their sum rule), 3 runs (100 to 103 atoms): 1,877 to 2,993 s each on 16 vCPUs (AMD EPYC)."]}